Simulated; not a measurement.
{"formula": "SnO2", "space_group": "P4_2/mnm", "property": "quasiparticle band gap", "method": {"name": "G₀W₀ from r²SCAN, without phonons or spin–orbit coupling, but for the values that name the coupling", "program": "dft", "known_error": "In our tests on 25 oxides such as SnO₂, CaO and LaAlO₃, G₀W₀ from r²SCAN missed 12 measured band gaps by 0.4 eV on average, either way, and lay 0.3 above 13 edges of absorption."}, "notes": ["For the gap with spin–orbit coupling, each band edge is moved as the coupling moves it in r²SCAN.", "Excitons absorb light below this gap: by some tens of meV in a covalent semiconductor, by up to several tenths of an eV in an oxide, and by 1 to 4 eV where molecular ions or separate groups, such as NO₂⁻ or VO₄³⁻, hold them.", "The DFT code gives the quasiparticle levels, and our own scripts extrapolate them in plane waves and k-points and interpolate them onto a denser mesh of k-points."], "values": {"band_gap_eV": 3.31, "gap_type": "direct", "valence_top_at": "Γ", "conduction_bottom_at": "Γ", "least_direct_gap_eV": 3.31, "numerical_error_eV": 0.06, "quasiparticle_weight_at_valence_top": 0.77, "quasiparticle_weight_at_conduction_bottom": 0.84, "gap_between_the_same_states_in_r²SCAN_eV": 1.77, "gap_between_the_same_states_with_bare_exchange_eV": 11.3, "band_gap_with_spin_orbit_eV": 3.32, "least_direct_gap_with_spin_orbit_eV": 3.32}, "measured": ["The measured band gap is about 3.59 eV, with the exciton binding energy added, at an unstated temperature, by two-photon absorption, taken here to be of the form with space group P4_2/mnm (assessed by Schleife et al., Physical Review B, 2011).", "A measured gap includes the effects of vibrations and of spin–orbit coupling, which usually narrow it, and an optical one is lower again by the exciton's binding. Where the gap is indirect, a value that isn't said to be direct or indirect may be the lowest direct gap.", "Measured: band gap 3.6 eV (0 K).", "Measured: band gap 3.5 eV (rutile).", "Measured: band gap 3.6 eV (tetragonal).", "Measured: band gap 3.6 eV (rutile, direct, low temperature).", "Measured: band gap 3.54 eV (tetragonal, 300 K)."], "structure": {"cell": {"a": 4.76, "c": 3.201}, "sites": [["Sn", "2a", 0, 0, 0], ["O", "4f", 0.3059, 0.3059, 0]], "relaxed_in": "r²SCAN", "starting_structure": "a calculated one from the Materials Project"}, "ground_state": {"method": "r²SCAN", "program": "dft", "energy_above_hull_meV_per_atom": 0, "band_gap_eV": 1.77, "band_gap_with_spin_orbit_eV": 1.77, "magnetic_order": "none"}, "notes_on_the_results": {"notes": ["On 175 k-points, with the screening and the empty bands cut off at 100 eV, G₀W₀'s gap is an unconverged 2.90 eV. Extrapolating the mesh, from 45 and 175 points, changes that by 0.00 eV. Extrapolating the basis, by runs with harder PAW files and cutoffs of up to 400 eV on a coarser mesh, and by a remainder that is fitted to higher cutoffs in small cells, changes it by +0.41 eV. The numerical error is about ±0.06 eV, mostly from the basis.", "Spin–orbit coupling changes r²SCAN's gap by under 0.02 eV.", "The remaining notes are on the crystal's structure and ground state.", "The crystal's relaxation began in space group Pnnm with 6 atoms in the primitive cell, and ended within 0.03 Å of the higher symmetry of space group P4_2/mnm."]}, "run_times": {"this_property": ["G₀W₀@r²SCAN quasiparticle energies with their ground state, 6 runs (6 atoms): from 6 s (8 k-points, 191 bands, 100 eV screening cutoff) to 45 s (8 k-points, 1,351 bands, 400 eV screening cutoff) on 4 vCPUs (AMD EPYC), summing to 2.2 min.", "r²SCAN single point with band energies (6 atoms, 175 k-points, bands at 32 k-points): 7 s on 4 vCPUs (AMD EPYC).", "r²SCAN+SOC single point with band energies (6 atoms, 175 k-points, with a search for the band edges over many further k-points): 8 s on 16 vCPUs (Intel Xeon).", "Together these used 11 vCPU-minutes."]}}